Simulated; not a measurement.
{"formula": "Hf4W2C3P3", "space_group": "C2/c", "property": "plasma frequency and Fermi velocity", "method": {"name": "r²SCAN", "program": "The DFT code and BoltzTraP2 26.3.1", "known_error": "In our tests on 28 metals, its plasma frequencies missed the measured ones by 13% in the median and were mostly too high, most of all in the magnets Fe and FeSn, at 1.7 and 2.6 times the measured."}, "notes": ["BoltzTraP2 interpolated the bands from 481 irreducible k-points. The sums over the Fermi surface are at 300 K, without spin–orbit coupling. The plasma frequency is Drude's, unscreened. All electrons are taken to have one mean free path λ, which isn't calculated. Correlations that make electrons heavier are left out."], "structure": {"cell": {"a": 9.977, "b": 5.779, "c": 12.189, "beta": 105.69}, "sites": [["Hf", "8f", 0.1189, 0.0805, 0.1063], ["Hf", "8f", 0.2135, 0.0846, 0.3937], ["W", "8f", 0.0578, 0.4138, 0.9116], ["C", "4c", 0.25, 0.25, 0], ["C", "8f", 0.0834, 0.2492, 0.5], ["P", "4e", 0, 0.8876, 0.25], ["P", "8f", 0.1535, 0.4298, 0.2507]], "relaxed_in": "r²SCAN", "starting_structure": "a calculated one from the Open Quantum Materials Database"}, "values": {"plasma_frequency_eV": 2.89, "rms_fermi_velocity_1e5_m_per_s": 4.27, "resistivity_times_mean_free_path_1e-16_ohm_m2": 26.4, "lowest_plasma_frequency_eV": 2.52, "highest_plasma_frequency_eV": 3.18, "resistivity_times_mean_free_path_along_best_axis_1e-16_ohm_m2": 22.0, "resistivity_times_mean_free_path_along_worst_axis_1e-16_ohm_m2": 33.9}, "ground_state": {"method": "r²SCAN", "program": "dft", "energy_above_hull_meV_per_atom": 57, "magnetic_order": "none"}, "notes_on_the_results": {"notes": ["The plasma frequency is 3.18 eV at 6° from a, 2.94 along b and 2.52 at 6° from the normal to the ab plane, with a root mean square of 2.89. On their own k-mesh, these sums have 0.25 states per eV and atom at the Fermi level.", "The resistivity times λ is 22.0 × 10⁻¹⁶ Ω m² at 3° from a, 25.9 along b and 33.9 at 3° from the normal to the ab plane, with a harmonic mean of 26.4."]}, "run_times": {"this_property": ["r²SCAN single point with band energies, 5 runs (24 atoms, 144 k-points): from 30 s (bands at 72 k-points) to 2.2 min (bands at 320 k-points) on 16 vCPUs (Intel Xeon), summing to 6.5 min.", "BoltzTraP2, band interpolation and Boltzmann transport, 3 runs (24 atoms): from 2 s (6 bands, 72 irreducible k-points) to 2 s (7 bands, 481 irreducible k-points) on 4 vCPUs (AMD EPYC), summing to 6 s.", "Together these used 1.8 vCPU-hours."]}}